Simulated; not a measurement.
{"formula": "NaCaCeF6", "space_group": "P3", "property": "effective masses", "method": {"name": "r²SCAN+U without spin–orbit coupling or phonons, as the bare bands' conductivity masses, averaged over each edge's carriers at 300 K", "program": "The DFT code and BoltzTraP2 26.3.1"}, "notes": ["A carrier's mass is the harmonic mean over directions.", "The distance to the next band is the least at one k-point, among the states within 0.1 eV of the edge.", "The masses are averaged over magnetic domains.", "The moments are held in their order, which a real crystal may have lost at 300 K. Another order, even of nearly the same energy, can halve or double a heavy mass.", "Values are capped at 50 mₑ. A heavier mass is only rough, and the interpolation's noise can make it far too light.", "These masses can depend strongly on the U, and with the same U two codes differed by a quarter in one of our tests. Real carriers in such a crystal may hop as small polarons, which are left out.", "The remaining notes are on the crystal's structure and ground state.", "In our tests on UO₂, CeO₂ and CeF₃, the gap in r²SCAN+U was about 1 to 3 eV too narrow (against the measured gaps in Chen and Kaltsoyannis, J. Phys. Chem. C 126, 11426, 2022; Lukens et al., Chemical Science, 2023; and Itoh et al., Journal of Luminescence, 2009).", "r²SCAN+U can choose the wrong magnetic order, or give one to a crystal that really has none."], "caution": "Some of these results are doubtful; see the notes after them.", "structure": {"cell": {"a": 6.048, "c": 3.714}, "sites": [["Na", "1a", 0, 0, 0], ["Ca", "1b", "1/3", "2/3", 0.2361], ["Ce", "1c", "2/3", "1/3", 0.7186], ["F", "3d", 0.0853, 0.7001, 0.7324], ["F", "3d", 0.3895, 0.0816, 0.2225]], "relaxed_in": "r²SCAN+U (U = 1 eV on Ce)", "starting_structure": "a calculated one, made by putting other elements into a structure from the Materials Project or the Crystallography Open Database and relaxing it with the learned potential PET-OMat"}, "values": {"electron_mass_mₑ": "over 50", "electron_masses_by_direction_mₑ": {"in the ab plane": "over 50", "along c": "over 50"}, "electron_density_of_states_mass_mₑ": "over 50", "distance_to_the_next_conduction_band_of_its_spin_eV": 0.04, "hole_mass_mₑ": "over 50", "hole_masses_by_direction_mₑ": {"in the ab plane": "over 50", "along c": "over 50"}, "hole_density_of_states_mass_mₑ": 46, "effective_density_of_valence_states_at_300_K_per_cm3": 7.8e+21, "distance_to_the_next_valence_band_of_its_spin_eV": "over 3"}, "ground_state": {"method": "r²SCAN+U", "program": "dft", "energy_above_hull_meV_per_atom": 0, "magnetic_order": "antiferromagnetic"}, "notes_on_the_results": {"notes": ["Electrons: 14000 mₑ in the ab plane and 5400 along c, with a harmonic mean of 9200. Their density-of-states mass, with all bands and valleys, is 54 mₑ. At the edge's own wavevector, the next band of its spin lies 0.05 eV higher. Among the states within 0.1 eV of the edge, that vertical distance falls to about 0.04 eV.", "Holes: 8400 mₑ in the ab plane and 18000 along c, with a harmonic mean of 10000. Their density-of-states mass, with all bands and valleys, is 45.8 mₑ. At the edge's own wavevector, the next band of its spin lies 4.46 eV lower. Among the states within 0.1 eV of the edge, that vertical distance falls to about 4.45 eV.", "The gap of these bands, 2.05 eV, is well under HSE06's, 4.83, so their edges may be other states than the real ones, or have other shapes.", "The conduction band may be cerium's 4f, which r²SCAN misplaces.", "The magnetic cell is twice as large as the crystal's primitive cell. That folds the bands, so the next band can be the same one, brought from another wavevector."], "on_the_method": {"known_error": "We have no test on magnets or on bands as narrow as its electrons' and holes', whose masses depend strongly on the functional and the U, and whose real carriers often hop as small polarons."}}, "run_times": {"this_property": ["r²SCAN+U single point with band energies, 5 runs (18 atoms, 144 k-points, spin-polarised): from 35 s (bands at 1 k-point) to 3.0 min (bands at 320 k-points) on 16 vCPUs, summing to 6.3 min.", "BoltzTraP2, band interpolation and Boltzmann transport (18 atoms, 8 bands, 128 irreducible k-points): 5 s on 4 vCPUs (AMD EPYC).", "Together these used 1.7 vCPU-hours."]}}